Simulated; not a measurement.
{"formula": "K3AlS3", "space_group": "C2/m", "property": "Bader charges", "method": {"name": "r²SCAN+rVV10, with Bader's analysis of the density", "program": "our DFT code", "known_error": "In our tests on over 100 crystals, our DFT code's and VASP's mean charges of an element differed by 0.01 e in the median, and by about 0.3 e at most, in perchlorates, where our DFT code's match a calculation with all the electrons."}, "notes": ["A Bader charge is not an oxidation state: in a salt it's usually smaller, and in an alloy it also counts how the atoms share the space.", "Our own script averages the atoms' charges, and gives any maximum of the density on a bond between two like atoms of a non-metal or metalloid to those atoms.", "The remaining notes are on the crystal's structure and ground state.", "The gap in r²SCAN+rVV10 is typically 20 to 30% too narrow, by our tests."], "caution": "The crystal's structure or ground state is in some doubt; see the notes after the results.", "values": {"mean_charges_e": {"K": 0.81, "Al": 2.33, "S": -1.59}, "mean_basin_volumes_Å3": {"K": 22.3, "Al": 5.2, "S": 40.2}}, "structure": {"cell": {"a": 8.397, "b": 12.754, "c": 7.454, "beta": 102.19}, "sites": [["K", "4g", 0, 0.1796, 0], ["K", "4h", 0, 0.2527, 0.5], ["K", "4i", 0.39, 0, 0.1439], ["Al", "4i", 0.1662, 0, 0.6473], ["S", "4i", 0.1041, 0, 0.33], ["S", "8j", 0.2076, 0.3564, 0.2281]], "relaxed_in": "r²SCAN+rVV10", "starting_structure": "a calculated one, made by putting other elements into a structure from the Materials Project or the Crystallography Open Database and relaxing it with the learned potential PET-OMat"}, "ground_state": {"method": "r²SCAN+rVV10", "program": "our DFT code", "energy_above_hull_meV_per_atom": 0, "magnetic_order": "none"}, "notes_on_the_results": {"notes": ["The remaining notes are on the crystal's structure and ground state.", "Learned potentials relaxed some other structures of this formula and put them higher, and DFT didn't calculate them, so one may still be lower."]}, "run_times": {"this_property": ["Our DFT code, r²SCAN+rVV10 single point with Bader charges (14 atoms, 5×5×5 k-mesh): 14 s on 16 vCPUs (Intel Xeon)."]}}